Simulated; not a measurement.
{"formula": "ScVO2Br2", "space_group": "Pmm2", "property": "magnetocrystalline anisotropy and orbital moments", "method": {"name": "r²SCAN with spin–orbit coupling, in the projected form, by second variation", "program": "dft", "known_error": "Our tests hardly cover such a crystal, and so don't give its error. r²SCAN has no unique form for spins that can tilt. On 60 random magnets with small cells, in the DFT code but with older PAW data and coarser k-meshes, the spin–orbit part in its multicollinear form, which we trust less, differed from the projected form's by a median of 21%, and had the other sign for 6. In the projected form, second variation came within 10% of self-consistent runs for 56 of the 58 of those that had both."}, "notes": ["Spin–orbit coupling is added to the collinear state by second variation. In r²SCAN the spin moments within atomic spheres are V ±1.54 μB. This calculation leaves out the U, so its moments and gap differ from the ground state's. Without spin–orbit coupling, and on a rough k-mesh, the gap is about 0.7 eV.", "The anisotropy is for 0 K, and includes the dipolar energy. We haven't tested the orbital moments against measurements.", "An element's sites are numbered as they come in the structure.", "The remaining notes are on the crystal's structure and ground state.", "In our tests on oxides, the gap in r²SCAN with a U missed measured ones by 0.5 eV on average, and was about as often too wide as too narrow.", "r²SCAN+U+rVV10 can choose the wrong magnetic order, or give one to a crystal that really has none."], "caution": "Some of these results are doubtful; see the notes after them.", "structure": {"cell": {"a": 3.494, "b": 3.847, "c": 8.521}, "sites": [["Sc", "1a", 0, 0, 0], ["V", "1d", 0.5, 0.5, 0.2135], ["O", "1b", 0, 0.5, 0.0749], ["O", "1c", 0.5, 0, 0.1456], ["Br", "1b", 0, 0.5, 0.4289], ["Br", "1c", 0.5, 0, 0.7668]], "relaxed_in": "r²SCAN+U+rVV10 (U = 1 eV on V)", "starting_structure": "a calculated one from the Open Quantum Materials Database"}, "values": {"anisotropy_constant_MJ_per_m3": 0.055, "anisotropy_energy_meV_per_magnetic_atom": 0.039, "easy_axis": "a", "hard_axis": "c", "direction_is_clear_of_the_known_error": false, "orbital_moments_μB": {"spins along a": {"V": -0.028, "Br1": 0.003}, "spins along b": {"V": -0.025, "Br1": 0.001}}}, "ground_state": {"method": "r²SCAN+U+rVV10", "program": "dft", "energy_above_hull_meV_per_atom": 16, "magnetic_order": "antiferromagnetic"}, "notes_on_the_results": {"notes": ["In the calculated order, spins are parallel out to 3.49 Å, and opposed in all of the V–V pairs at 3.85 Å and in all at 5.20 Å. The real crystal's pattern can be another.", "These values may be far off, even in sign, since it is an insulator whose V has 2 of one spin's d orbitals, and none of the other's, over 80% full.", "The easiest direction comes out as a. Spins along b cost 0.0391 meV per magnetic atom more, and along c, the hardest, 0.1011. The barrier between the first two is K = 0.055 MJ/m³. K is less than semilocal functionals usually miss by in an insulator, so which direction is easier isn't settled.", "In meV per magnetic atom, the energy along b less that along a is made of +0.0140 from spin–orbit coupling in second variation and +0.0251 from the dipolar fields between the atoms (without a sample's shape). Half the change in each element's spin–orbit energy is Sc +0.0003, V +0.0077, O −0.0040, Br +0.0092. That splits what two elements cause together equally between them, and would add up to the first part if second order were exact.", "Orbital moments are means over a site's atoms, projected on orthogonalised (Löwdin) atomic orbitals, in second variation, and positive where parallel to the atom's spin.", "The dipolar part is summed over the spin density of the run without spin–orbit coupling. It leaves out each atom's field on itself, taking an atom to be all the points that lie nearest to it. With touching spheres as the atoms, it would be +0.0284 meV per magnetic atom, in place of +0.0251.", "In its projected form, r²SCAN sees the spin density only along the direction that is being tested, so a tilt of the spins away from that direction has no exchange field.", "The finest k-mesh has 512 points, with a smearing of 0.05 eV. The directions are compared by their free energies at that smearing. The PAW data and the cutoff, of 594 eV, are the defaults of the DFT code."]}, "run_times": {"this_property": ["r²SCAN single point, 2 runs (12 atoms, spin-polarised): 22 s (63 k-points) and 25 s (64 k-points) on 4 vCPUs (Intel Xeon).", "NumPy and SciPy, dipolar sum over the spin density: 9 s on 4 vCPUs (Intel Xeon).", "r²SCAN single point with force-theorem magnetic anisotropy, continued from the converged state, 2 runs (12 atoms, 64 k-points, spin-polarised): 67 s and 2.7 min (512-point k-mesh for the non-self-consistent bands) on 4 vCPUs (Intel Xeon).", "Together these used 19 vCPU-minutes."]}}